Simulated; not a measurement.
{"formula": "Hf2Ru5ZnB2", "space_group": "P4/mbm", "property": "electric field gradients and quadrupole couplings", "method": {"name": "r²SCAN", "program": "dft", "known_error": "In our tests on 74 crystals, 83 quadrupole couplings of various elements lay typically 10% from the measured ones, and within 25% four times in five, though small ones can be far off."}, "notes": ["The gradients are for atoms at rest. Vzz is the tensor's principal value of largest size. A coupling is the size of eQVzz/h, for the isotope's tabulated quadrupole moment Q (Stone, IAEA, INDC(NDS)-0833, 2021). A site's number counts its element's sites in the structure's order.", "Spin–orbit coupling is left out, which can move the gradients at and beside Hf. In our tests it moved some heavy elements' by next to nothing, and Bi's in Bi₂Se₃ by over half."], "caution": "Some of these results are doubtful; see the notes after them.", "values": {"sites": {"Hf": {"Vzz_1e21_V_per_m2": -9.09, "asymmetry": 0.68, "isotope": "177Hf", "quadrupole_coupling_size_MHz": 741, "highest_NQR_line_MHz": 151}, "Ru1": {"Vzz_1e21_V_per_m2": -6.86, "asymmetry": 0.04, "isotope": "101Ru", "quadrupole_coupling_size_MHz": 76.3, "highest_NQR_line_MHz": 22.9}, "Ru2": {"Vzz_1e21_V_per_m2": 0.83, "asymmetry": 0.98, "isotope": "101Ru", "quadrupole_coupling_size_MHz": 9.26, "highest_NQR_line_MHz": 2.46}, "Zn": {"Vzz_1e21_V_per_m2": 1.09, "asymmetry": 0.0, "isotope": "67Zn", "quadrupole_coupling_size_MHz": 3.23, "highest_NQR_line_MHz": 0.968}, "B": {"Vzz_1e21_V_per_m2": 0.21, "asymmetry": 0.18, "Vzz_axis": "at right angles to c", "isotope": "11B", "quadrupole_coupling_size_MHz": 0.203, "highest_NQR_line_MHz": 0.102}}}, "structure": {"cell": {"a": 9.263, "c": 3.066}, "sites": [["Hf", "4g", 0.1754, 0.6754, 0], ["Ru", "2c", 0, 0.5, 0.5], ["Ru", "8j", 0.0714, 0.2149, 0.5], ["Zn", "2a", 0, 0, 0], ["B", "4g", 0.3746, 0.8746, 0]], "relaxed_in": "r²SCAN", "starting_structure": "a calculated one from the Alexandria database"}, "ground_state": {"method": "r²SCAN", "program": "dft", "energy_above_hull_meV_per_atom": 0, "magnetic_order": "none"}, "notes_on_the_results": {"notes": ["By Löwdin's projections, B's p orbital along the axis of Vzz holds 0.88 electrons, and the two across it 0.88 each on average. These counts move charge from anions to cations, so they compare only between sites with like neighbours, and to about 0.03 electron. In our tests an imbalance of under 0.2 electron followed the gradient poorly.", "At Hf, Ru1, Ru2 and Zn, a coarser mesh of k-points may change the gradient by up to a quarter, or by 0.04 × 10²¹ V/m² where it is small.", "Where the asymmetry is near 1, Vzz's sign and axis say little."]}, "run_times": {"this_property": ["r²SCAN single point with electric field gradients, 2 runs (20 atoms): 19 s (700 k-points) and 45 s (324 k-points) on 16 vCPUs (Intel Xeon).", "r²SCAN single point (20 atoms, 324 k-points): 18 s on 16 vCPUs (Intel Xeon).", "Together these used 22 vCPU-minutes."]}}